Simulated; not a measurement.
{"formula": "TiNiRhGe", "space_group": "I-4m2", "property": "optical response and colour of a metal", "method": {"name": "r²SCAN", "program": "dft", "known_error": "In our tests on 21 metals, its reflectance near 633 nm missed the measured one by 4 percentage points in the median, but by 19 to 28 in copper, TiN and AuAl₂, and in an earlier test by 38 in VN."}, "notes": ["The spectrum is that of independent particles, without local fields or spin–orbit coupling. The free electrons' damping isn't calculated, but taken as 0.1 eV. The transitions between bands are smeared by 0.1 eV, and their lifetimes, which would smooth peaks and dips, are left out.", "A reflectance is a flat surface's at normal incidence, and the colour is that of its mirror reflection in daylight. They and ε are means over polarisations. The film is free-standing and has that mean ε, and the sunlight is AM1.5G. The sphere is far smaller than the wavelength, and a value for a range is a mean over photon energy. The dip is the lowest clear local minimum from 390 to 750 nm, and its place is only rough.", "These are the figures of the magnetic order that is given, and can change much with that order. The plasma energy and colour can be far off if the moments are false.", "The lowest plasmon is taken as the first energy at which ε₁ rises through zero with an ε₂ under 2, or under 5 if that zero is sharp. The strongest peak of energy loss can lie far higher. Over 8 eV ε₁ often grazes zero, so the plasmon can be many eV wide, and another zero could have counted. Its energy hasn't been tested against measurement.", "The remaining notes are on the crystal's structure and ground state.", "r²SCAN can give a metal moments that are too large, or that the real one lacks, and can choose the wrong order."], "structure": {"cell": {"a": 3.907, "c": 7.022}, "sites": [["Ti", "2a", 0, 0, 0], ["Ni", "2c", 0, 0.5, 0.25], ["Rh", "2d", 0, 0.5, 0.75], ["Ge", "2b", 0, 0, 0.5]], "relaxed_in": "r²SCAN", "starting_structure": "a calculated one from the Alexandria database"}, "values": {"unscreened_plasma_energy_of_free_electrons_eV": 1.81, "least_unscreened_plasma_energy_over_polarisations_eV": 1.39, "polarisation_of_plasmon_and_onset": "along c", "lowest_plasmon_eV": 17.66, "interband_onset_eV": null, "reflectance_percent": {"450 nm": 51, "550 nm": 55, "633 nm": 54, "650 nm": 54}, "permittivity_at_633_nm": {"ε1": 11, "ε2": 25}, "dip_in_reflectance": {"wavelength_nm": 410, "reflectance_percent": 50}, "interband_ε2": {"0.5 eV": 30, "0.75 eV": 30, "1 eV": 29, "1.25 eV": 33, "1.5 eV": 32, "2 eV": 25, "3 eV": 20, "5 eV": 10}, "colour_CIELAB": {"L*": 79, "a*": -1, "b*": 3, "C*": 3}, "sunlight_absorbed_by_an_opaque_piece_percent": 45, "daylight_through_a_10_nm_film_percent": 17, "width_of_hyperbolic_range_eV": 0.0, "absorption_of_a_small_sphere_in_water_um2_per_um3": {"400 to 700 nm": 9.6, "700 to 1350 nm": 3.0}, "mean_interband_ε2_from_800_to_2500_nm": 31}, "ground_state": {"method": "r²SCAN", "program": "dft", "energy_above_hull_meV_per_atom": 82, "magnetic_order": "ferromagnetic"}, "notes_on_the_results": {"notes": ["The free electrons' plasma energy is 1.81 eV (1.4 across c and 2.4 along c). The plasmon is given for light polarised along c, where the crystal conducts best. That polarisation's ε₁ first rises through zero at 0.22 eV, but with an ε₂ of 80 that is too damped to count as a plasmon. The lowest zero that is sharp, or has little loss, is the plasmon at 17.66 eV.", "Up to 8 eV, the mean ε₂ of the transitions between bands has a local peak of 34 at 1.4 eV. For light polarised along c, the ε₂ of the transitions between bands is already over 1 at 0.3 eV, the lowest energy that is looked at, so no onset is given. A clear window, in which it stays under 1 just above the plasmon, is looked for only where the plasmon lies under 5 eV.", "At 633 nm, by axis, ε is 17 + 24i across c and −0.73 + 27i along c. Depending on the polarisation, it reflects 52% across c and 59% along c, a contrast of 7 points.", "The absorption of a small sphere of it in water has no strong, clear peak between 0.5 and 5 eV, but rises to 51 μm² per μm³ by 5 eV. The sphere's plasmon needs ε₁ near −3.5 and a small ε₂.", "From 1.88 eV to 2.27 eV, ε₁ is negative for one polarisation and positive for another. But to count as hyperbolic it has to be larger in size than ε₂ in both, and no such range is 0.05 eV wide. Within that stretch it comes nearest at 1.96 eV, where ε is 17 + 24i across c and −0.74 + 27i along c."]}, "run_times": {"this_property": ["r²SCAN single point with independent-particle optics (4 atoms, 3,888 k-points, 972-point k-mesh for the optics, 65 bands, k·p interpolation between the k-points, spin-polarised): 2.7 min on 4 vCPUs (Intel Xeon)."]}}